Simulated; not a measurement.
{"formula": "BeSiAsP", "space_group": "I2_12_12_1", "property": "point defect", "of": {"defect": "Al on Be's site"}, "method": {"name": "r²SCAN supercell at one k-point, searched from several starting structures in PBEsol, corrected for its size, and set against HSE06's band edges", "program": "VASP 6.6.1, with our DFT code for the band edges and the permittivity, and pydefect 0.10.1 for the correction"}, "notes": ["Charges from +1 to −1 were calculated, in a supercell of 48 atoms whose images lie 9.8 Å apart. There, at one mean-value k-point, away from Γ, VASP relaxed eleven defect structures with PBEsol, and then, with r²SCAN, the best at each charge that the defect held. A relaxation stops, often at its first step in the second functional, once it is predicted to gain under 4 meV more in the first or 8 meV in the second, and that gain is counted. One that runs out of steps may have up to 50 meV left. The size correction (after Kumagai and Oba) uses a static permittivity of 10.1 to 10.5 by axis.", "Only the nearest neighbours are listed, so longer bonds may be left out.", "The remaining notes are on the crystal's structure and ground state.", "The gap in r²SCAN is typically 20 to 30% too narrow, by our tests."], "caution": "Some of these results are doubtful; see the notes after them.", "structure": {"cell": {"a": 5.221, "b": 5.233, "c": 10.416}, "sites": [["Be", "4c", 0, 0.25, 0.119], ["Si", "4c", 0, 0.25, 0.6213], ["As", "4a", 0.7692, 0, 0.25], ["P", "4b", 0.25, 0.0107, 0]], "relaxed_in": "r²SCAN", "starting_structure": "a calculated one from the Open Quantum Materials Database"}, "values": {"host_band_gap_eV": 1.53, "stable_charges": [1, 0], "transition_levels": [{"charges": "+1/0", "above_valence_band_eV": 1.48, "below_conduction_band_eV": 0.05, "kind": "shallow donor"}], "formation_energy_with_fermi_level_at_valence_band_top_eV": {"+1": -0.4, "0": 1.08}, "formation_energy_with_fermi_level_in_mid_gap_eV": 0.36, "growth_for_these_energies": {"favours_the_defect": "most", "chemical_potentials_from_elements_at_0_K_eV": {"Al": -1.0, "Be": -0.69}, "in_equilibrium_with": ["the phases into which the crystal would decompose, in its place", "solid BeSiAs₂ from the Materials Project", "solid AlAs from the Materials Project", "solid SiAs (structure by analogy)"]}}, "ground_state": {"method": "r²SCAN", "program": "our DFT code", "energy_above_hull_meV_per_atom": 8, "magnetic_order": "none"}, "notes_on_the_results": {"notes": ["Aligned by the mean electrostatic potential, HSE06's valence-band top lies 0.27 eV below r²SCAN's, and its conduction-band bottom 0.09 eV above r²SCAN's, whose gap is 1.17 eV with the supercell's settings. Unless it is said below, a deep level stays put while those edges move, so its depth changes by that edge's shift.", "The level (+1/0) is shallow: no deeper state of its electron was found by a search that began in PBEsol, and a hydrogen-like model with a calculated band mass of 0.35 free-electron masses binds it by roughly 0.046 eV.", "At a charge of +1, it has 2 P at 2.34 Å and 2 As at 2.39 Å, where Be had 2 P at 2.19 Å and 2 As at 2.24 Å.", "These energies put the crystal 8 meV per atom above its competing phases of other formulas, which is within the functional's error, so it is taken as level with them, which narrows the chemical potentials' range or fixes them.", "At a charge of −1 the extra electrons spread widely from each of the search's usual starting structures that settled in PBEsol, whose conduction band lies too low. So four distorted starting structures were relaxed again at a k-point where that band lies 0.71 eV higher. The lowest structure that kept those electrons localised was relaxed in r²SCAN at the usual k-point, and kept them there too.", "With the Fermi level at the valence-band top, the formation energy is 4.21 eV at a charge of −1. By these runs that charge is never stable, and in a larger cell the defect may not keep it.", "With the Fermi level less than 0.40 eV above the valence-band top its energy is below zero, so it would form until it had pushed the Fermi level back.", "Another form of this crystal is 5 meV per atom lower, so this one may be unstable to a distortion that this supercell can't hold."], "on_the_method": {"known_error": "Twenty donors' levels were 0.15 eV from measured ones on average, but the seven deeper than 0.1 eV were 0.4 off and the worst 1.4; formation energies were 0.5 eV off for Schottky and Frenkel pairs, nearly all in halides, and a like calculation of neutral oxygen vacancies was 0.8 eV off."}}, "run_times": {"this_property": ["Our DFT code, r²SCAN single point (8 atoms, 72 k-points): 6 s on 4 vCPUs (AMD EPYC).", "Our DFT code, HSE06 single point with band energies, 2 runs (8 atoms, 5×5×5 k-mesh): 47 s (bands at 2 k-points) and 49 s (bands at 1 k-point) on 16 vCPUs (AMD EPYC).", "Our DFT code, r²SCAN single point with band energies (8 atoms, 128 k-points, bands at 4 k-points): 9 s on 4 vCPUs (AMD EPYC).", "Our DFT code, r²SCAN DFPT Γ-point phonons, permittivity and Born charges with their ground state (8 atoms, 144 k-points, 9×9×9 k-mesh for the density and further k-points of its own for the field's response): 36 s on 16 vCPUs (AMD EPYC).", "pydefect, finite-size charge corrections, 11 runs: 2 s each on 4 vCPUs (AMD EPYC), summing to 22 s.", "Its runs, timed or not, include those on the perfect crystal, and any on an element, but not those behind its hull of competing phases."]}}